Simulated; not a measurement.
{"material": "amorphous P₀.₈Ti₀.₂O₂.₄ on Si", "family": "amorphous insulators on silicon, germanium and other cubic channels", "design": {"channel": "Si", "host": "P", "guest": "Ti", "share": 0.2, "nitrogen": 0}, "what": "one cell of amorphous P₀.₈Ti₀.₂O₂.₄", "formula": "Ti6O72P24", "method": "Quenched from the melt with the learned potential PET-MAD, which also gave the vibrations, and relaxed with its cell in r²SCAN (our DFT code). The gap with vibrations is from one snapshot, so its difference from the gap at rest is noisy. A gap is at Γ. It passes over one filled level for every 20 anions, and up to as many empty ones that are spread over fewer than ten atoms. The optical permittivity is from r²SCAN in VASP.", "check_against_measurements": {"summary": "This method failed its check, against internal photoemission from one group on 12 channels and photoemission from seven groups on silicon. Between channels, a change in the insulator's conduction edge over the channel's valence edge was 0.68 eV off (root mean square), where 0.5 was allowed and predicting no change gives 0.70. A change of insulator was 0.69 eV off for electrons, against 0.64, and 0.87 for holes, against 0.92. Without silica, both were about twice as far off as predicting no change. Against internal photoemission, the conduction edges of insulators other than silica lay 0.5 eV too low on silicon, on average, and 0.5 eV too high on germanium. Barriers for holes were 0.7 eV too high on average, and Al₂O₃'s and HfO₂'s on silicon 0.9 to 2.3 eV too high. Nine of the alloy channels weren't compared, SiGe among them. The channel's gap, which the barrier for electrons subtracts, is unchecked, as are the density, the permittivity and the bonds.", "properties": {}}, "caveats": ["By our own rule, a cell is partly crystallised if its cations' strongest Bragg peak is over half a perfect crystal's. Glassy ones have 0.15 to 0.4 of it, and some lie between.", "The hybrid's gaps of these glasses can miss those of real films by about 2 eV either way. Silica's is 9.9 eV against a measured 8.9 (Afanas'ev and Stesmans, 2000)."], "quench_ps": 13.8, "partly_crystallised": false, "density_g_cm3": 1.976, "optical_permittivity_zz": 2.289, "gap_ev": {"r2scan": 3.194, "hse06": 4.455, "dielectric_dependent_pbe0": 7.165, "dielectric_dependent_pbe0_with_vibrations": 6.971}, "cations": {"P": {"anions_around": 4.0, "median_bond_angstrom": 1.553}, "Ti": {"anions_around": 5.5, "median_bond_angstrom": 1.912}}, "largest_force_left_ev_angstrom": 0.019, "structure_from_learned_potential": {"lattice_angstrom": [[12.339, 0.0, 0.0], [0.0, 12.339, 0.0], [0.0, 0.0, 12.339]], "sites_fractional": [["O", 0.4386, 0.4584, 0.4072], ["P", 0.2387, 0.3686, 0.7984], ["P", 0.1105, 0.3463, 0.2094], ["O", 0.8449, 0.635, 0.7849], ["P", 0.4628, 0.3948, 0.844], ["O", 0.6912, 0.0632, 0.0743], ["O", 0.3315, 0.5185, 0.5762], ["P", 0.7891, 0.1006, 0.0148], ["O", 0.1946, 0.8479, 0.5311], ["O", 0.5178, 0.982, 0.4793], ["P", 0.1445, 0.2034, 0.9387], ["O", 0.0914, 0.3196, 0.4936], ["O", 0.5296, 0.7897, 0.1219], ["O", 0.1829, 0.2855, 0.2995], ["O", 0.5638, 0.8596, 0.6366], ["P", 0.4909, 0.949, 0.5945], ["O", 0.3738, 0.8958, 0.587], ["O", 0.82, 0.7982, 0.3606], ["P", 0.3311, 0.2359, 0.6147], ["O", 0.3421, 0.3548, 0.874], ["O", 0.4545, 0.4586, 0.7408], ["P", 0.3442, 0.7525, 0.3348], ["O", 0.494, 0.0484, 0.6629], ["O", 0.0796, 0.8506, 0.1798], ["O", 0.2306, 0.9139, 0.7253], ["O", 0.482, 0.9683, 0.0083], ["O", 0.3306, 0.795, 0.0638], ["O", 0.0028, 0.9042, 0.5635], ["O", 0.018, 0.2584, 0.1788], ["O", 0.4567, 0.8803, 0.8293], ["P", 0.0971, 0.9157, 0.4764], ["O", 0.1473, 0.3153, 0.8684], ["Ti", 0.5597, 0.91, 0.3543], ["O", 0.022, 0.2085, 0.9798], ["O", 0.157, 0.3972, 0.1147], ["O", 0.0746, 0.7074, 0.0231], ["O", 0.7423, 0.6447, 0.2309], ["Ti", 0.5298, 0.1582, 0.7659], ["O", 0.731, 0.8612, 0.2143], ["P", 0.9496, 0.2648, 0.07], ["O", 0.9002, 0.3666, 0.0418], ["O", 0.2924, 0.1304, 0.5808], ["O", 0.2385, 0.8133, 0.2884], ["O", 0.2272, 0.1944, 0.0216], ["O", 0.7152, 0.857, 0.009], ["Ti", 0.1513, 0.9596, 0.8544], ["P", 0.0492, 0.816, 0.0587], ["O", 0.8685, 0.8174, 0.8819], ["O", 0.39, 0.6874, 0.2322], ["P", 0.4132, 0.9726, 0.9032], ["P", 0.0002, 0.8399, 0.6775], ["O", 0.3351, 0.3217, 0.5208], ["P", 0.7339, 0.1086, 0.7918], ["O", 0.2918, 0.9566, 0.9211], ["O", 0.03, 0.9233, 0.767], ["P", 0.4608, 0.6028, 0.935], ["O", 0.0648, 0.7414, 0.678], ["O", 0.8726, 0.8203, 0.686], ["Ti", 0.355, 0.5902, 0.705], ["O", 0.4821, 0.6674, 0.6963], ["O", 0.0847, 0.9118, 0.9851], ["O", 0.2241, 0.483, 0.7661], ["O", 0.3238, 0.6825, 0.4268], ["O", 0.533, 0.2971, 0.8562], ["Ti", 0.5935, 0.9278, 0.0985], ["P", 0.3456, 0.444, 0.4765], ["O", 0.6327, 0.0483, 0.8343], ["O", 0.4406, 0.619, 0.0585], ["P", 0.2683, 0.8425, 0.634], ["O", 0.2462, 0.2892, 0.7014], ["P", 0.8181, 0.7486, 0.779], ["P", 0.7997, 0.9216, 0.3162], ["O", 0.8929, 0.9853, 0.2848], ["P", 0.724, 0.7457, 0.2864], ["P", 0.1382, 0.3657, 0.3969], ["P", 0.116, 0.7762, 0.2804], ["O", 0.1366, 0.1097, 0.8549], ["O", 0.6767, 0.2001, 0.7282], ["O", 0.5496, 0.9809, 0.2253], ["O", 0.4975, 0.4782, 0.9368], ["P", 0.4171, 0.7342, 0.116], ["O", 0.8589, 0.9986, 0.9774], ["O", 0.6993, 0.7835, 0.7773], ["Ti", 0.5501, 0.7737, 0.7672], ["O", 0.4272, 0.0872, 0.8576], ["O", 0.2309, 0.4524, 0.4133], ["O", 0.1218, 0.0241, 0.4411], ["O", 0.4393, 0.2453, 0.6754], ["P", 0.8327, 0.8726, 0.9868], ["O", 0.5502, 0.6779, 0.8987], ["O", 0.6179, 0.7664, 0.3499], ["O", 0.8271, 0.0524, 0.7468], ["O", 0.9153, 0.8345, 0.0728], ["O", 0.7744, 0.1684, 0.9114], ["O", 0.0618, 0.833, 0.3837], ["O", 0.2855, 0.7262, 0.6665], ["O", 0.8649, 0.1666, 0.0917], ["O", 0.06, 0.4198, 0.3055], ["O", 0.0917, 0.6622, 0.2724], ["O", 0.4203, 0.8495, 0.3471], ["O", 0.3597, 0.6125, 0.8669], ["O", 0.7073, 0.9685, 0.3834]]}, "structure_after_r2scan": {"lattice_angstrom": [[12.421, -0.394, -0.251], [-0.394, 11.97, 0.381], [-0.251, 0.381, 12.365]], "sites_fractional": [["O", 0.4508, 0.4855, 0.4259], ["P", 0.2375, 0.3561, 0.7923], ["P", 0.1369, 0.3532, 0.1919], ["O", 0.8687, 0.6528, 0.8463], ["P", 0.4592, 0.3934, 0.853], ["O", 0.6946, 0.0662, 0.075], ["O", 0.3278, 0.5202, 0.5811], ["P", 0.7932, 0.1084, 0.0183], ["O", 0.1988, 0.8623, 0.5284], ["O", 0.5257, 0.9872, 0.4764], ["P", 0.1402, 0.1809, 0.9335], ["O", 0.0892, 0.3366, 0.4708], ["O", 0.5232, 0.7811, 0.1335], ["O", 0.1968, 0.2946, 0.2961], ["O", 0.5752, 0.88, 0.651], ["P", 0.5009, 0.9622, 0.5952], ["O", 0.3833, 0.9005, 0.5923], ["O", 0.8145, 0.8019, 0.3721], ["P", 0.3288, 0.2387, 0.6126], ["O", 0.3396, 0.3365, 0.87], ["O", 0.4523, 0.4695, 0.7527], ["P", 0.3361, 0.7555, 0.3342], ["O", 0.5045, 0.0712, 0.6475], ["O", 0.0618, 0.8402, 0.1803], ["O", 0.2357, 0.9173, 0.7219], ["O", 0.4847, 0.9653, 0.0057], ["O", 0.3266, 0.7864, 0.0602], ["O", 0.0044, 0.8946, 0.561], ["O", 0.0399, 0.2624, 0.1634], ["O", 0.4541, 0.8752, 0.8303], ["P", 0.096, 0.9236, 0.4758], ["O", 0.1439, 0.2973, 0.858], ["Ti", 0.5616, 0.9163, 0.3553], ["O", 0.0222, 0.187, 0.9771], ["O", 0.1949, 0.3986, 0.0987], ["O", 0.0583, 0.6789, 0.0493], ["O", 0.7226, 0.6332, 0.2658], ["Ti", 0.5343, 0.1716, 0.7614], ["O", 0.7235, 0.8558, 0.2182], ["P", 0.9686, 0.2674, 0.0545], ["O", 0.9405, 0.3753, 0.0083], ["O", 0.2935, 0.1266, 0.5839], ["O", 0.231, 0.814, 0.2825], ["O", 0.2255, 0.1714, 0.016], ["O", 0.708, 0.8563, 0.009], ["Ti", 0.1541, 0.9388, 0.8536], ["P", 0.0364, 0.7938, 0.0623], ["O", 0.842, 0.8606, 0.8632], ["O", 0.3733, 0.6809, 0.2401], ["P", 0.4157, 0.9666, 0.8989], ["P", 0.9998, 0.8114, 0.6691], ["O", 0.3295, 0.3272, 0.5134], ["P", 0.7368, 0.1261, 0.7912], ["O", 0.2942, 0.9489, 0.9176], ["O", 0.0386, 0.8835, 0.7647], ["P", 0.4498, 0.5979, 0.9477], ["O", 0.0535, 0.7092, 0.6575], ["O", 0.8717, 0.7986, 0.6821], ["Ti", 0.3461, 0.5909, 0.7092], ["O", 0.4756, 0.6789, 0.7016], ["O", 0.0841, 0.8867, 0.982], ["O", 0.2242, 0.4763, 0.7637], ["O", 0.3158, 0.6893, 0.4342], ["O", 0.5345, 0.3011, 0.8624], ["Ti", 0.5942, 0.9245, 0.1017], ["P", 0.35, 0.4591, 0.4788], ["O", 0.6359, 0.0542, 0.829], ["O", 0.4268, 0.6072, 0.0704], ["P", 0.2723, 0.8502, 0.6338], ["O", 0.2422, 0.285, 0.6927], ["P", 0.8199, 0.7485, 0.7924], ["P", 0.7989, 0.9259, 0.3128], ["O", 0.8928, 0.9898, 0.2712], ["P", 0.7125, 0.7419, 0.3063], ["P", 0.1479, 0.3811, 0.3779], ["P", 0.1068, 0.7748, 0.2882], ["O", 0.1247, 0.0886, 0.851], ["O", 0.679, 0.2247, 0.7315], ["O", 0.5548, 0.9845, 0.2202], ["O", 0.4823, 0.4697, 0.9533], ["P", 0.4081, 0.725, 0.1222], ["O", 0.8619, 0.0057, 0.9942], ["O", 0.6987, 0.7453, 0.768], ["Ti", 0.5533, 0.7743, 0.7757], ["O", 0.4311, 0.085, 0.8455], ["O", 0.2447, 0.4702, 0.3993], ["O", 0.1125, 0.0407, 0.4435], ["O", 0.4363, 0.2606, 0.6753], ["P", 0.8236, 0.8778, 0.9828], ["O", 0.5436, 0.6774, 0.9148], ["O", 0.6112, 0.7688, 0.3665], ["O", 0.8279, 0.0788, 0.7453], ["O", 0.9046, 0.8131, 0.0563], ["O", 0.7799, 0.1792, 0.9114], ["O", 0.0628, 0.8442, 0.3806], ["O", 0.2785, 0.7273, 0.6674], ["O", 0.8692, 0.1819, 0.0922], ["O", 0.0848, 0.4347, 0.2716], ["O", 0.0784, 0.6564, 0.3017], ["O", 0.4178, 0.8557, 0.3367], ["O", 0.352, 0.6091, 0.8728], ["O", 0.7133, 0.9771, 0.3751]]}, "run_times": ["r²SCAN and HSE06 on the channel's crystal in our DFT code (8 atoms): 26 s on 16 vCPUs (Intel Xeon).", "melt, quench and vibrations of the glass with PET-MAD, 6 runs (102 atoms): 965 to 1,821 s each on 4 vCPUs (AMD EPYC, Intel Xeon).", "r²SCAN relaxation of the glass in our DFT code, 6 runs (102 atoms): 288 to 1,166 s each on 16 vCPUs (AMD EPYC, Intel Xeon).", "levels of the glass in our DFT code, once with HSE06 and twice with dielectric-dependent PBE0, 6 runs (102 atoms): 188 to 646 s each on 16 vCPUs (AMD EPYC, Intel Xeon).", "melt and quench of the insulator on the channel with PET-MAD, 10 runs (223 atoms): 988 to 1,651 s each on 16 vCPUs (AMD EPYC).", "r²SCAN relaxation of the stack in our DFT code, 10 runs (223 atoms): 173 to 379 s each on 16 vCPUs (AMD EPYC, Intel Xeon)."]}